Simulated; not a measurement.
{"formula": "Sc6Cu5Au", "space_group": "Cmmm", "property": "electric field gradients and quadrupole couplings", "method": {"name": "r²SCAN", "program": "dft", "known_error": "These runs use's own PAW data, which differ from the ground state's."}, "notes": ["The gradients are for atoms at rest. Vzz is the tensor's principal value of largest size. A coupling is the size of eQVzz/h, for the isotope's tabulated quadrupole moment Q (Stone, IAEA, INDC(NDS)-0833, 2021). A site's number counts its element's sites in the structure's order.", "Spin–orbit coupling is left out, which can move the gradients at and beside Au. In our tests it moved some heavy elements' by next to nothing, and Bi's in Bi₂Se₃ by over half."], "caution": "Some of these results are doubtful; see the notes after them.", "structure": {"cell": {"a": 4.606, "b": 13.813, "c": 6.555}, "sites": [["Sc", "4k", 0, 0, 0.2441], ["Sc", "8n", 0, 0.3305, 0.2464], ["Cu", "2b", 0.5, 0, 0], ["Cu", "4i", 0, 0.1629, 0], ["Cu", "4j", 0, 0.1684, 0.5], ["Au", "2c", 0.5, 0, 0.5]], "relaxed_in": "r²SCAN", "starting_structure": "a calculated one from the Alexandria database"}, "values": {"sites": {"Sc1": {"Vzz_1e21_V_per_m2": 0.67, "asymmetry": 0.38, "isotope": "45Sc", "quadrupole_coupling_size_MHz": 3.58, "highest_NQR_line_MHz": 0.755}, "Sc2": {"Vzz_1e21_V_per_m2": 0.29, "asymmetry": 0.94, "isotope": "45Sc", "quadrupole_coupling_size_MHz": 1.52, "highest_NQR_line_MHz": 0.295}, "Cu1": {"Vzz_1e21_V_per_m2": 1.51, "asymmetry": 0.5, "isotope": "63Cu", "quadrupole_coupling_size_MHz": 8.02, "highest_NQR_line_MHz": 4.17}, "Cu2": {"Vzz_1e21_V_per_m2": null}, "Cu3": {"Vzz_1e21_V_per_m2": -0.76, "asymmetry": 0.64, "isotope": "63Cu", "quadrupole_coupling_size_MHz": 4.03, "highest_NQR_line_MHz": 2.15}, "Au": {"Vzz_1e21_V_per_m2": -1.32, "asymmetry": 0.41, "Vzz_axis": "along b", "isotope": "197Au", "quadrupole_coupling_size_MHz": 17.5, "highest_NQR_line_MHz": 8.97}}}, "ground_state": {"method": "r²SCAN", "program": "dft", "energy_above_hull_meV_per_atom": 5, "magnetic_order": "none"}, "notes_on_the_results": {"notes": ["In 10²¹ V/m², Vzz comes out as +0.31 (asymmetry 0.51) at Cu2. That isn't given as a value, since it changes much with the k-points.", "At Au, a coarser mesh of k-points changes the gradient by 20%.", "By Löwdin's projections in the DFT code, Au's d orbitals hold 9.55 electrons, and dxy + dx²−y² − (dxz + dyz)/2 − dz² is 0.00, with z along the axis of Vzz. These counts move charge from anions to cations, so they compare only between sites with like neighbours, and to about 0.03 electron. A positive imbalance makes Vzz more positive, but uneven p orbitals, which aren't counted, often outweigh it.", "The gradient at Au is less sure than the known error says. Those of linear gold(I) were 11 to 38% too small, and those of square-planar gold(III) up to 1.9 mm/s off, most of all where the measured one is near zero.", "At Sc1, Sc2, Cu1 and Cu3, a coarser mesh of k-points may change the gradient by up to a quarter, or by 0.04 × 10²¹ V/m² where it is small.", "Where the asymmetry is near 1, Vzz's sign and axis say little."]}, "run_times": {"this_property": ["r²SCAN single point with electric field gradients (12 atoms, 900 k-points): 2.1 min on 4 vCPUs (Intel Xeon).", "r²SCAN single point with electric field gradients on a coarser k-mesh as a check (12 atoms, 432 k-points): 41 s on 4 vCPUs (Intel Xeon).", "r²SCAN single point (12 atoms, 432 k-points): 18 s on 16 vCPUs (AMD EPYC).", "Together these used 16 vCPU-minutes."]}}